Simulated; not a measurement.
{"formula": "Cd2P3Cl", "space_group": "C2/c", "property": "dielectric response", "method": {"name": "r²SCAN perturbation theory, at 0 K", "program": "dft", "known_error": "In our tests against measurements, in r²SCAN, electronic permittivities of main-group and closed-shell compounds were typically 4% too high (65 crystals), and static ones under 20 were 4% off (85, mostly measured at room temperature)."}, "notes": ["In our tests on crystals that have gaps under 1.5 eV and no Pb or Bi, the electronic permittivity was up to 40% off.", "The indices and the reflectance, at normal incidence, hold well below the gap and above the vibrations, and the polarisability is by Clausius and Mossotti's relation. A single permittivity is a mean over directions, and the single index and the reflectance follow from the mean electronic permittivity. The principal indices are listed lowest first, and the birefringence is their spread.", "Tensors have x along a and y in the plane of a and b, and a Born tensor is that of the atom at its site's listed position, with a row for each direction of the field. An element's sites are numbered in the structure's order.", "The listed frequencies are harmonic, at Γ and transverse, with each degenerate set given once. Stability away from Γ wasn't calculated.", "The remaining notes are on the crystal's structure and ground state.", "The gap in r²SCAN is typically 20 to 30% too narrow, by our tests."], "caution": "Some of these results are doubtful; see the notes after them.", "structure": {"cell": {"a": 8.027, "b": 9.055, "c": 7.6, "beta": 100.58}, "sites": [["Cd", "8f", 0.2433, 0.1514, 0.2868], ["P", "4e", 0, 0.8038, 0.25], ["P", "8f", 0.1159, 0.0463, 0.9653], ["Cl", "4e", 0, 0.3636, 0.25]], "relaxed_in": "r²SCAN", "starting_structure": "a calculated one from the Materials Project"}, "values": {"static_permittivity": 13.5, "electronic_permittivity": 7.61, "ionic_permittivity": 5.86, "refractive_index": 2.76, "principal_refractive_indices": [2.668, 2.699, 2.906], "birefringence": 0.238, "reflectance_below_the_gap": 0.219, "electronic_polarisability_Å3_per_formula_unit": 22.3, "static_permittivity_tensor": [[13.0, 0, 0.8], [0, 11.4, 0], [0.8, 0, 16.0]], "electronic_permittivity_tensor": [[7.15, 0, -0.2], [0, 7.28, 0], [-0.2, 0, 8.41]], "born_charges_e": [{"site": "Cd", "mean": 2.11, "tensor": [[2.15, 0.41, 0.07], [0.45, 2.07, 0.1], [0.04, 0.07, 2.1]]}, {"site": "P1", "mean": -0.55, "tensor": [[-0.83, 0, 0.28], [0, -0.6, 0], [0.58, 0, -0.22]]}, {"site": "P2", "mean": -0.92, "tensor": [[-0.65, 0.26, -0.11], [0.08, -0.74, -0.39], [-0.3, -0.2, -1.37]]}, {"site": "Cl", "mean": -1.83, "tensor": [[-2.19, 0, -0.2], [0, -2.06, 0], [-0.04, 0, -1.24]]}], "infrared_active_frequencies_cm-1": [58, 73, 74, 83, 115, 138, 145, 177, 178, 236, 286, 327, 328, 443, 448], "permittivity_that_each_adds": [0.51, 0.21, 1.94, 0.0, 0.42, 1.32, 1.05, 0.01, 0.13, 0.06, 0.12, 0.04, 0.04, 0.02, 0.0], "other_optical_frequencies_cm-1": [38, 61, 72, 73, 81, 97, 111, 136, 154, 211, 284, 323, 336, 358, 439, 452, 467, 469], "highest_polar_longitudinal_frequency_cm-1": 449}, "ground_state": {"method": "r²SCAN", "program": "dft", "energy_above_hull_meV_per_atom": 2, "magnetic_order": "none"}, "notes_on_the_results": {"notes": ["The k-mesh may be coarse for the vibrations. It wasn't refined further, since a small error in their forces would change the static permittivity by under 4%.", "Of the 5.86 that the ions add to the mean permittivity, 1.94 comes from the vibration at 74 cm⁻¹ (kinetic energy 84% Cl and 15% Cd), 1.32 from that at 138 cm⁻¹ (76% Cl and 20% Cd) and 1.05 from that at 145 cm⁻¹ (69% Cl, 19% Cd and 12% P). The lowest vibration that adds 0.1 or more is at 58 cm⁻¹ (85% Cd and 15% P), and adds 0.51. The polar vibrations' mean frequency, weighted by what each adds and taken over inverse squares, is 91 cm⁻¹.", "The lowest optical vibration's kinetic energy is 93% Cd, and the highest one's 100% P.", "The structure's symmetry forbids piezoelectricity."]}, "run_times": {"this_property": ["r²SCAN DFPT Γ-point phonons, permittivity and Born charges with their ground state (12 atoms, 60 k-points, further k-points of its own for the field's response): 52 s on 16 vCPUs (AMD EPYC)."]}}